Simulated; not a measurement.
{"formula": "Y4AlTe3", "space_group": "Cmmm", "property": "orbital make-up of the electronic states", "method": {"name": "r²SCAN+rVV10, with Löwdin's projections of the states", "program": "our DFT code", "known_error": "In our tests on 61 crystals, our DFT code and VASP agreed within 0.05 eV on a centre and 1 point on a share nine times in ten, but another choice of orbitals often changes a share by 10 to 60% of itself, and typically moves a centre by 0.1 eV, or by 0.3 for an early metal's d and 0.7 for a metal's p."}, "notes": ["Our DFT code projects the states on free atoms' orbitals, made orthogonal by Löwdin's method, and our own script averages over energy, so counts and shares are approximate.", "A shell's centre is the mean energy of the middle 80% of its filled states, over all its element's atoms, and its marks are the means around their 10% and 90% points. Its count includes its share of the bonds, so a formally empty shell has one too.", "Energies are from the Fermi level, and states are counted down to −17 eV. A shell may have gaps between its marks, so its centre is a mean and needn't be a level. Weight in a distant band can pull a mark far out, and the centre too.", "Densities of states are of both spins, and are converged to about 5%, except beside narrow peaks and in dips. Those at the Fermi level are averaged over about 0.1 eV, so beside a steep edge they take in its tail.", "The rest of the states lies in shells that aren't named, such as most elements' outer s, or in no orbital, as between the atoms. Most metals' empty p shells aren't projected on, so their neighbours' counts and shares take in part of that weight.", "The d shell of Y is wide enough to take in part of the neighbours' states, so its weight in the filled states and at the Fermi level can be too high.", "These states are calculated without spin–orbit coupling, which would split Te 5p."], "values": {"filled_shells": {"Y 4d": {"electrons_per_atom": 2.1, "centre_eV": -2.77, "lower_mark_eV": null, "upper_mark_eV": -0.5}, "Al 3p": {"electrons_per_atom": 2.6, "centre_eV": -1.21, "lower_mark_eV": -3.4, "upper_mark_eV": -0.5}, "Te 5s": {"electrons_per_atom": 1.6, "centre_eV": -12.55, "lower_mark_eV": -12.9, "upper_mark_eV": -12.0}, "Te 5p": {"electrons_per_atom": 4.5, "centre_eV": -4.19, "lower_mark_eV": -5.4, "upper_mark_eV": -3.2}}, "states_at_the_fermi_level_per_eV_per_atom": 0.43, "mean_states_per_eV_per_atom_in_ranges_from_the_fermi_level": {"−1.5 to 0 eV": 0.52, "−0.3 to 0 eV": 0.32, "0 to 0.3 eV": 0.44, "0 to 1.5 eV": 0.58}, "shares_at_the_fermi_level_percent": {"Y 4d": 75, "Al 3p": 13, "Te 5p": 7, "the rest": 5}, "states_at_the_fermi_level_per_eV_per_atom_of_its_element": {"Y 4d": 0.64, "Al 3p": 0.43, "Te 5s": 0.004, "Te 5p": 0.078}}, "structure": {"cell": {"a": 8.807, "b": 12.289, "c": 4.262}, "sites": [["Y", "4g", 0.2657, 0, 0], ["Y", "4j", 0, 0.2628, 0.5], ["Al", "2c", 0.5, 0, 0.5], ["Te", "2d", 0, 0, 0.5], ["Te", "4e", 0.25, 0.25, 0]], "relaxed_in": "r²SCAN+rVV10", "starting_structure": "a calculated one from the Alexandria database"}, "ground_state": {"method": "r²SCAN+rVV10", "program": "our DFT code", "energy_above_hull_meV_per_atom": 39, "magnetic_order": "none"}, "notes_on_the_results": {"notes": ["Part of Y 4d lies far down, among the s bands, which pull its lower mark down to −7.6 eV, so that isn't given as a value.", "Within 1.5 eV of the Fermi level the density of states, per eV and atom and averaged over about 0.1 eV, is highest (0.92) at the upper end of that range. Within 1.5 eV of the Fermi level it is lowest (0.24) at −0.35 eV."]}, "run_times": {"this_property": ["Our DFT code, r²SCAN+rVV10 single point with density of states (8 atoms, 200 k-points, 1,296-point k-mesh for the density of states): 23 s on 16 vCPUs (AMD EPYC)."]}}